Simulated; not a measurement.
{"material": "amorphous SiO₂/largely crystalline HfO₂ with an oxide layer of 50% Po and 50% Zr", "family": "dipole layers between amorphous silica and largely crystalline hafnia", "design": {"dopant": "Zr", "codopant": "Po", "share": 50}, "added_cations_1e14_per_cm2": {"Po": 3.63, "Zr": 3.63}, "method": "Learned potentials made this structure. NEP89 quenched the two films, and PET-MAD relaxed them, and then, with every mass set to 25 u, melted the middle of the stack at 5000 K, held it at 3200 K for 4.5 ps, cooled it to 1400 K in 9 ps and then to 100 K, and relaxed it. r²SCAN at 500 eV (PAW, Γ point, dipole correction) then relaxed it for up to 12 steps, towards 0.12 eV/Å. Atoms tagged 0 stayed where the potentials put them, and those tagged 2 moved as one body. The undoped stacks' and crystalline oxides' values were calculated beforehand in the DFT code, with the same PAW files. A threshold shift is the vacuum step of a blank, which is the same stack with a layer of HfO₂, less this stack's.", "check_against_measurements": "This method missed its check: for six elements, differences between mean shifts were 0.32 V off, where 0.25 was allowed and predicting no change gives 0.44. That supports a large change's direction, and not its size. The other quantities are unchecked. No measured shift was compared for Po. No measured shift was compared for Zr.", "limits": "There is no silicon channel, gate metal or fixed charge, and the layer was put at the interface by hand. The potentials have no explicit long-range electrostatics. PET-MAD's energies favour large dipoles more than r²SCAN's do, so it probably exaggerates differences between layers. The slab's free faces can set its gap. The melt's height is fixed by an assumed volume for each oxide, which the added thickness mostly repeats.", "note": "This is one small glass. Its step scatters from glass to glass by 0.6 to 1.2 V, depending on the layer, so only the mean of many is a prediction. A state's shares are as the DFT code divides it among the atoms, and another division would give other shares.", "zero_of_the_shifts": "The blank only adds HfO₂ to HfO₂, which should shift nothing, yet its vacuum step lies 0.26 ± 0.05 V from that of the stack with no layer, for an unknown cause. So the zero of these shifts is unsure by about that much, and those from the blank were mostly more negative than the measured ones.", "threshold_shift_of_all_cells_V": {"mean": -0.656, "standard_error": 0.065, "cells": 125, "mean_from_the_stack_with_no_layer": -0.385}, "r2SCAN": {"vacuum_step_hafnia_less_silica_eV": -1.097, "slab_gap_eV": 3.204, "highest_filled_state_shares": {"O": 0.94, "Si": 0.0, "Hf": 0.03, "Po": 0.01, "Zr": 0.02}, "lowest_empty_state_shares": {"O": 0.44, "Si": 0.03, "Hf": 0.02, "Po": 0.5, "Zr": 0.0}, "threshold_shift_V": -0.809, "largest_force_left_eV_per_angstrom": 0.746, "dopants": {"Po": {"effective_coordination_number": 3.42, "oxygen_bond_angstrom": 2.06, "share_of_its_oxygens_on_Si": 0.2, "share_of_its_oxygens_on_Hf": 0.67}, "Zr": {"effective_coordination_number": 5.24, "oxygen_bond_angstrom": 2.078, "share_of_its_oxygens_on_Si": 0.17, "share_of_its_oxygens_on_Hf": 0.75}}, "Si_O_Si_bridges": 42, "oxygens_on_one_Si": 12, "O_O_bonds": 0}, "structure_from_the_learned_potentials": {"cell_angstrom": [10.5, 10.5, 30.0], "elements": "O O O O O Si O Si O O O O Si O Si O Si O Si O O O O Si O Si Si Si O Si O O O Si O Si Si O Si Si O O Si O O Si O Si O O O O O O O Si Si O O O O Si O O O O O O Si O O Si O Hf O O O O Hf Hf O O Hf O O Hf O O Hf O Hf O O O O O Hf O Hf O O O O O O O Hf O O O Hf Hf Hf O O Hf O Hf Hf O O O Hf Hf Hf O O O O O O Hf Hf Hf O O Hf O O O O O O Hf O Po O O Po O O Po O O Zr O O O O Zr O Po O Zr Zr O O O", "tags": "000101110101011001100000000101101110000000101101110011000101111110111101122221211211221121212222121122221221211221121212221111222112111211111212111111111111111111111111", "positions_angstrom": [[1.98, 3.914, 8.251], [7.871, 2.614, 8.369], [5.545, 5.747, 6.873], [4.301, 0.673, 12.381], [4.013, 0.08, 6.293], [1.147, 1.444, 12.344], [3.222, 5.188, 10.41], [1.956, 5.657, 11.318], [9.98, 6.447, 5.491], [8.471, 4.034, 10.707], [4.756, 4.007, 8.64], [7.671, 6.354, 11.787], [0.583, 4.335, 8.98], [7.035, 9.922, 10.021], [3.227, 10.018, 12.298], [0.914, 9.46, 9.23], [7.845, 2.907, 6.754], [5.638, 0.431, 16.672], [1.991, 0.043, 9.812], [8.814, 4.104, 6.233], [8.344, 1.584, 5.918], [6.611, 7.559, 8.55], [1.002, 4.284, 5.837], [5.262, 9.753, 6.909], [1.362, 9.98, 6.717], [8.335, 0.04, 6.441], [10.143, 5.045, 6.332], [8.466, 4.903, 12.1], [5.351, 8.254, 6.285], [4.935, 8.25, 14.086], [9.822, 5.697, 12.688], [2.798, 0.661, 8.544], [5.565, 7.957, 10.816], [7.772, 0.256, 11.237], [10.203, 1.721, 13.017], [9.176, 7.733, 6.13], [5.084, 4.227, 7.071], [10.095, 8.07, 7.426], [2.203, 3.553, 6.663], [0.196, 9.522, 7.782], [6.27, 3.27, 6.503], [4.989, 9.603, 8.496], [5.223, 1.982, 12.202], [9.394, 0.018, 7.696], [8.732, 1.342, 10.495], [4.569, 4.306, 10.225], [2.123, 1.965, 6.358], [6.655, 10.486, 15.486], [8.627, 9.709, 12.11], [4.759, 2.834, 10.877], [6.756, 10.362, 6.78], [8.835, 9.25, 5.512], [3.687, 8.75, 13.152], [6.702, 1.293, 11.984], [10.26, 2.956, 9.153], [2.582, 0.539, 6.945], [6.294, 7.138, 7.003], [2.992, 9.685, 10.74], [7.734, 7.048, 6.322], [5.92, 9.503, 14.39], [5.616, 5.279, 11.012], [6.053, 6.675, 11.692], [5.611, 7.02, 13.226], [4.367, 4.828, 15.375], [1.201, 1.112, 10.733], [10.331, 5.324, 7.934], [1.806, 0.036, 12.972], [0.746, 4.946, 10.455], [8.774, 2.736, 9.725], [4.881, 2.956, 13.453], [3.7, 4.014, 6.255], [6.032, 8.788, 9.488], [3.234, 7.488, 18.605], [1.949, 7.286, 22.981], [5.446, 0.603, 24.509], [0.198, 0.916, 22.682], [5.445, 3.41, 24.447], [2.715, 4.986, 18.059], [8.95, 2.036, 22.976], [8.899, 2.415, 14.311], [10.011, 4.278, 15.084], [1.946, 0.603, 24.504], [3.454, 6.296, 16.666], [9.475, 6.707, 16.602], [5.45, 8.663, 24.455], [5.45, 7.287, 22.986], [3.578, 2.27, 18.79], [0.271, 1.988, 18.944], [3.7, 9.952, 24.08], [1.914, 7.476, 20.896], [0.2, 9.954, 24.078], [7.832, 9.61, 16.182], [3.698, 0.918, 22.689], [8.949, 5.851, 24.506], [5.444, 5.85, 24.509], [7.203, 8.695, 22.504], [0.243, 6.238, 15.012], [0.198, 6.17, 22.687], [5.494, 1.264, 18.454], [10.488, 4.95, 19.159], [1.947, 5.85, 24.502], [3.698, 6.17, 22.686], [1.945, 3.41, 24.442], [7.198, 6.171, 22.694], [2.083, 2.487, 15.305], [3.692, 3.44, 22.492], [0.196, 4.699, 24.071], [5.484, 7.946, 20.737], [0.198, 8.69, 22.501], [1.62, 7.557, 16.158], [0.389, 3.401, 20.408], [3.694, 4.7, 24.073], [5.447, 2.036, 22.98], [0.254, 7.555, 18.807], [5.262, 4.782, 20.363], [7.2, 9.953, 24.085], [5.394, 2.226, 20.773], [1.947, 2.035, 22.973], [7.302, 8.751, 20.31], [1.952, 8.661, 24.45], [8.947, 3.412, 24.445], [0.193, 3.441, 22.488], [1.749, 6.164, 19.3], [3.637, 8.643, 20.206], [0.085, 8.867, 20.364], [4.148, 10.338, 19.316], [7.196, 3.444, 22.494], [7.199, 0.921, 22.695], [8.95, 8.662, 24.458], [2.039, 4.708, 20.679], [8.964, 10.08, 20.85], [7.197, 4.701, 24.078], [8.808, 1.003, 19.386], [3.738, 3.573, 20.356], [8.951, 7.376, 20.778], [8.953, 0.604, 24.506], [8.994, 6.347, 18.722], [1.993, 2.175, 20.863], [8.992, 2.505, 20.837], [9.97, 10.007, 18.563], [0.17, 7.872, 13.792], [3.707, 8.694, 22.499], [7.71, 4.967, 19.06], [8.95, 7.289, 22.986], [1.471, 7.23, 11.326], [10.003, 7.745, 11.917], [7.992, 3.932, 13.287], [5.382, 6.029, 17.4], [0.732, 3.312, 16.525], [9.731, 1.99, 16.115], [7.322, 2.278, 18.855], [6.145, 4.55, 16.348], [6.951, 10.424, 19.3], [7.927, 8.016, 18.509], [6.912, 3.673, 20.343], [1.81, 9.901, 20.346], [5.41, 3.103, 17.419], [1.896, 5.202, 15.51], [7.353, 1.275, 14.776], [3.065, 3.771, 13.986], [2.146, 2.653, 12.6], [2.003, 9.496, 15.514], [4.235, 7.767, 15.444], [9.389, 8.861, 16.98], [2.171, 0.861, 19.026], [0.046, 9.772, 15.649], [2.169, 10.46, 17.282], [2.296, 5.289, 12.853]]}, "structure_after_r2SCAN": {"cell_angstrom": [10.5, 10.5, 30.0], "elements": "O O O O O Si O Si O O O O Si O Si O Si O Si O O O O Si O Si Si Si O Si O O O Si O Si Si O Si Si O O Si O O Si O Si O O O O O O O Si Si O O O O Si O O O O O O Si O O Si O Hf O O O O Hf Hf O O Hf O O Hf O O Hf O Hf O O O O O Hf O Hf O O O O O O O Hf O O O Hf Hf Hf O O Hf O Hf Hf O O O Hf Hf Hf O O O O O O Hf Hf Hf O O Hf O O O O O O Hf O Po O O Po O O Po O O Zr O O O O Zr O Po O Zr Zr O O O", "tags": "000101110101011001100000000101101110000000101101110011000101111110111101122221211211221121212222121122221221211221121212221111222112111211111212111111111111111111111111", "positions_angstrom": [[1.98, 3.914, 8.251], [7.871, 2.614, 8.369], [5.545, 5.747, 6.873], [4.504, 0.496, 12.117], [4.013, 0.08, 6.293], [1.3, 1.386, 12.294], [3.302, 4.953, 10.767], [1.953, 5.545, 11.448], [9.98, 6.447, 5.491], [8.455, 3.933, 10.717], [4.756, 4.007, 8.64], [7.749, 6.279, 11.774], [0.583, 4.335, 8.98], [7.104, 9.914, 9.938], [3.376, 9.899, 12.161], [0.914, 9.46, 9.23], [7.845, 2.907, 6.754], [5.748, 0.295, 16.399], [2.036, -0.016, 9.785], [8.814, 4.104, 6.233], [8.344, 1.584, 5.918], [6.611, 7.559, 8.55], [1.002, 4.284, 5.837], [5.262, 9.753, 6.909], [1.362, 9.98, 6.717], [8.335, 0.04, 6.441], [10.143, 5.045, 6.332], [8.483, 4.788, 12.105], [5.351, 8.254, 6.285], [5.024, 8.045, 13.953], [9.878, 5.534, 12.598], [2.798, 0.661, 8.544], [5.676, 7.982, 10.833], [7.905, 0.164, 11.156], [10.335, 1.571, 12.928], [9.176, 7.733, 6.13], [5.084, 4.227, 7.071], [10.095, 8.07, 7.426], [2.203, 3.553, 6.663], [0.196, 9.522, 7.782], [6.27, 3.27, 6.503], [4.989, 9.603, 8.496], [5.391, 1.842, 12.148], [9.394, 0.018, 7.696], [8.848, 1.257, 10.424], [4.653, 4.222, 10.238], [2.123, 1.965, 6.358], [6.798, 10.249, 15.294], [8.771, 9.548, 11.945], [5.023, 2.782, 10.86], [6.756, 10.362, 6.78], [8.835, 9.25, 5.512], [3.796, 8.626, 13.033], [6.894, 1.194, 11.976], [10.26, 2.956, 9.153], [2.582, 0.539, 6.945], [6.294, 7.138, 7.003], [3.025, 9.54, 10.638], [7.734, 7.048, 6.322], [6.064, 9.248, 14.204], [5.745, 5.307, 10.745], [6.142, 6.613, 11.578], [5.607, 6.775, 13.103], [4.559, 4.401, 15.462], [1.308, 1.085, 10.695], [10.331, 5.324, 7.934], [2.012, -0.01, 12.883], [0.806, 4.921, 10.454], [8.791, 2.678, 9.707], [4.958, 2.689, 13.453], [3.7, 4.014, 6.255], [6.059, 8.8, 9.466], [3.27, 7.108, 18.255], [2.067, 6.802, 22.572], [5.564, 0.119, 24.099], [0.316, 0.432, 22.273], [5.563, 2.926, 24.037], [3.219, 4.536, 18.094], [9.068, 1.552, 22.567], [8.979, 2.24, 14.166], [10.303, 3.918, 14.824], [2.064, 0.119, 24.094], [3.665, 6.027, 16.52], [9.607, 6.296, 16.215], [5.568, 8.179, 24.045], [5.568, 6.803, 22.576], [3.601, 1.736, 18.36], [0.412, 1.547, 18.517], [3.818, 9.467, 23.671], [2.022, 6.994, 20.514], [0.318, 9.469, 23.669], [7.948, 9.329, 15.981], [3.816, 0.433, 22.279], [9.067, 5.366, 24.097], [5.562, 5.365, 24.099], [7.321, 8.211, 22.094], [0.556, 5.838, 14.6], [0.316, 5.685, 22.277], [5.582, 0.83, 18.308], [10.632, 4.457, 18.721], [2.065, 5.365, 24.092], [3.816, 5.686, 22.277], [2.063, 2.926, 24.032], [7.316, 5.687, 22.284], [2.207, 2.097, 15.2], [3.81, 2.955, 22.082], [0.314, 4.215, 23.661], [5.6, 7.462, 20.334], [0.316, 8.206, 22.091], [1.71, 7.233, 15.758], [0.516, 2.922, 20.041], [3.812, 4.216, 23.663], [5.565, 1.551, 22.57], [0.4, 7.067, 18.41], [5.467, 4.389, 20.244], [7.318, 9.469, 23.675], [5.527, 1.789, 20.306], [2.065, 1.551, 22.563], [7.423, 8.253, 19.923], [2.07, 8.177, 24.04], [9.065, 2.927, 24.036], [0.311, 2.957, 22.078], [1.853, 5.68, 19.013], [3.753, 8.195, 19.899], [0.185, 8.385, 19.972], [4.273, 9.89, 19.088], [7.314, 2.96, 22.084], [7.317, 0.436, 22.285], [9.068, 8.178, 24.049], [2.11, 4.246, 20.395], [9.081, 9.59, 20.439], [7.315, 4.216, 23.668], [8.925, 0.518, 18.965], [3.884, 3.283, 19.769], [9.081, 6.873, 20.371], [9.071, 0.12, 24.096], [9.155, 5.91, 18.248], [2.109, 1.727, 20.446], [9.118, 2.018, 20.408], [10.172, 9.537, 18.185], [0.063, 7.727, 13.724], [3.825, 8.209, 22.089], [7.804, 4.484, 18.407], [9.068, 6.805, 22.577], [1.552, 7.132, 11.401], [10.03, 7.635, 11.837], [7.999, 3.842, 13.304], [5.637, 5.96, 17.205], [0.807, 2.934, 16.391], [9.686, 1.787, 16.01], [7.529, 1.76, 18.377], [6.335, 4.219, 16.616], [7.032, 9.952, 19.002], [8.129, 7.599, 18.116], [7.013, 3.233, 19.881], [1.913, 9.415, 20.049], [5.504, 3.134, 18.082], [2.085, 4.822, 15.597], [7.492, 1.023, 14.583], [3.18, 3.502, 14.086], [2.267, 2.627, 12.525], [2.066, 9.212, 15.202], [4.321, 7.528, 15.288], [9.554, 8.449, 16.563], [2.247, 0.359, 18.709], [0.174, 9.679, 15.454], [2.441, 9.921, 16.992], [2.059, 5.207, 13.062]]}, "run_times": ["melt and quench of 2 cells with the learned potential PET-MAD, 64 runs (168 atoms): 2,238 to 5,325 s each on 4 vCPUs (AMD EPYC, Intel Xeon).", "r²SCAN relaxation, 127 runs (168 atoms): 553 to 5,381 s each on 16 vCPUs (AMD EPYC, Intel Xeon).", "HSE06 single point, 4 runs (168 atoms): 785 to 1,457 s each on 16 vCPUs (AMD EPYC, Intel Xeon)."]}